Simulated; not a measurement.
{"formula": "La5Ga2Bi", "space_group": "I4/mcm", "property": "relaxed structure and formation energy", "method": {"name": "r²SCAN", "program": "dft", "known_error": "On alloys and other crystals with few anions or none in our tests, it missed measured formation enthalpies by 0.05 eV per atom and volumes by 1.5% on average. Its competing phases and elements may have used any of our builds. Put on one zero, their energies agreed within 0.13 meV per atom in nine of ten, but about one magnetic run in fifty ended in another state."}, "notes": ["The values with spin–orbit coupling rest on a further run, with no atom moved and the spins started along c. All the others leave it out.", "The hull is built from a list of measured and predicted phases of these elements, in the same method. Most of those were relaxed by a learned potential and then loosely by DFT, which in a few left the potential's cell as it was.", "Without spin–orbit coupling, which lowers free atoms of Tl, Pb, Bi and Po, the cohesive energy is too high.", "The states at the Fermi level are averaged over about 0.1 eV.", "A label such as La1 counts that element's sites, in the structure's order.", "The formation energy is relative to double hcp La, α-Ga and rhombohedral Bi.", "Our list of phases has no other structure of this formula, so none was compared."], "caution": "Some of these results are doubtful; see the notes after them.", "values": {"formation_energy_eV_per_atom": -0.707, "energy_above_hull_meV_per_atom": 3, "cohesive_energy_eV_per_atom": 4.16, "band_gap_eV": 0.0, "states_at_fermi_level_per_eV_per_atom": 0.71, "unenhanced_sommerfeld_coefficient_mJ_per_K2_per_mol_of_atoms": 1.67, "density_g_per_cm3": 6.8, "volume_Å3_per_atom": 31.84, "magnetic_order": "ferromagnetic", "kind_of_order_is_decided_in_this_method": true, "net_moment_μB_per_formula_unit": 0.96, "formation_energy_with_spin_orbit_eV_per_atom": -0.7, "band_gap_with_spin_orbit_eV": 0.0, "states_at_fermi_level_with_spin_orbit_per_eV_per_atom": 0.71, "dimensions_of_bonding": 3, "is_polar": false, "nearest_neighbours_Å": {"La–Ga": 3.1, "La–Bi": 3.41}, "neighbours": {"La1": "4 Ga at 3.30 Å, 2 Bi at 3.41 Å and 8 La at 3.80 Å", "La2": "3 Ga (1 at 3.10 and 2 at 3.24 Å), 2 Bi at 3.60 Å and 7 La at 3.75 to 3.98 Å", "Ga": "8 La (2 at 3.10, 4 at 3.24 and 2 at 3.30 Å)", "Bi": "10 La (2 at 3.41 and 8 at 3.60 Å)"}, "shortest_distances_of_other_pairs_Å": {"Ga–Ga": 3.62}, "lowest_mixture_of_other_formulas": [{"formula": "La5Ga3", "space_group": "P4/ncc", "share_of_atoms": 0.667, "formation_energy_eV_per_atom": -0.557, "structure_is_from": "the Materials Project"}, {"formula": "La2Bi", "space_group": "I4/mmm", "share_of_atoms": 0.25, "formation_energy_eV_per_atom": -0.917, "structure_is_from": "the Materials Project"}, {"formula": "LaBi", "space_group": "Fm-3m", "share_of_atoms": 0.083, "formation_energy_eV_per_atom": -1.312, "structure_is_from": "the Materials Project"}], "energy_above_that_mixture_meV_per_atom": 3}, "structure": {"cell": {"a": 8.647, "c": 13.629}, "sites": [["La", "4c", 0, 0, 0], ["La", "16l", 0.1534, 0.6534, 0.1412], ["Ga", "8h", 0.3522, 0.8522, 0], ["Bi", "4a", 0, 0, 0.25]], "relaxed_in": "r²SCAN", "before_relaxation": {"source": "a calculated one from the Alexandria database", "space_group": "I4/mcm", "cell": {"a": 8.643, "c": 13.542}, "sites": [["La", "4c", 0, 0, 0], ["La", "16l", 0.1567, 0.6567, 0.1429], ["Ga", "8h", 0.3567, 0.8567, 0], ["Bi", "4a", 0, 0, 0.25]]}}, "notes_on_the_results": {"notes": ["DFT reaches this structure both by itself and after a learned potential has taken the relaxation's first steps. No distortion of lower symmetry was looked for, except any that an order of spins or orbitals brings, so the crystal may be unstable against one.", "DFT often gives a metal weak moments that the real one lacks, so this one's may not be real."]}, "run_times": {"relaxation_and_ground_state": ["The learned potential PET-MAD, first guess at the structure, which DFT may not use (16 atoms): 16 s on 4 vCPUs (AMD EPYC).", "r²SCAN single point, 3 runs (16 atoms): from 32 s (200 k-points) to 79 s (3×3×3 k-mesh, spin-polarised) on 4 vCPUs, summing to 2.4 min.", "r²SCAN single point (16 atoms, 200 k-points, spin-polarised): 60 s on 16 vCPUs (Intel Xeon).", "r²SCAN relaxation (16 atoms, 75 k-points, spin-polarised, 10 steps): 1.9 min on 16 vCPUs (AMD EPYC).", "r²SCAN relaxation (16 atoms, 32 k-points, spin-polarised, 4 steps): 2.3 min on 4 vCPUs (Intel Xeon Platinum 8488C).", "r²SCAN single point (16 atoms, 5×5×5 k-mesh, light settings): 19 s on 4 vCPUs (AMD EPYC).", "r²SCAN single point, 7 runs (16 atoms, 5×5×5 k-mesh, spin-polarised, light settings): 17 to 90 s each on 16 vCPUs (AMD EPYC), summing to 5.7 min.", "r²SCAN single point with band energies (16 atoms, 200 k-points, bands at 61 k-points, spin-polarised): 1.7 min on 16 vCPUs (AMD EPYC).", "r²SCAN single point with density of states (16 atoms, 75 k-points, 600-point k-mesh for the density of states, spin-polarised): 3.4 min on 4 vCPUs (Intel Xeon Platinum 8488C).", "r²SCAN+SOC single point with density of states (16 atoms, 75 k-points, 600-point k-mesh for the density of states): 6.6 min on 16 vCPUs (AMD EPYC).", "Together these used 5.1 vCPU-hours."]}}